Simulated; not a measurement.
{"formula": "Mo3Ge", "space_group": "Pm-3n", "property": "a calculation that gave no result", "of": {"calculation": "a random alloy's supercell", "settings": {"element": "Mo", "by": "Cr", "share": 0.25}}, "method": {"name": "a random alloy's supercell, for the crystal as relaxed in r²SCAN", "program": "dft"}, "structure": {"cell": {"a": 4.934}, "sites": [["Mo", "6c", 0.25, 0, 0.5], ["Ge", "2a", 0, 0, 0]], "relaxed_in": "r²SCAN", "starting_structure": "a calculated one from the Materials Project"}, "ground_state": {"method": "r²SCAN", "program": "dft", "energy_above_hull_meV_per_atom": 0, "magnetic_order": "none"}, "notes_on_the_results": {"notes": ["It was stopped before it finished."]}, "run_times": {"this_calculation": ["The learned potential PET-OMat, first guess at the structure, which DFT may not use (8 atoms): 9 s on 4 vCPUs (Intel Xeon).", "r²SCAN single point, 24 runs: from 5 s (8 atoms, 500 k-points, light settings) to 42 s (8 atoms, 864 k-points, spin-polarised) on 4 vCPUs (AMD EPYC), summing to 6.7 min.", "r²SCAN single point, 8 runs (16 atoms, spin-polarised, light settings): from 6 s to 17 s (both of those: 250 k-points) on 16 vCPUs (AMD EPYC), summing to 85 s.", "r²SCAN relaxation, 2 runs (8 atoms, 500 k-points, 6 steps): 9 to 11 s each on 4 vCPUs (AMD EPYC).", "r²SCAN relaxation, 3 runs (spin-polarised): from 12 s (8 atoms, 500 k-points, 6 steps) to 19 s (16 atoms, 180 k-points, 7 steps) on 16 vCPUs (AMD EPYC), summing to 45 s.", "r²SCAN single point with band energies (8 atoms, 864 k-points, bands at 213 k-points, spin-polarised): 18 s on 16 vCPUs (AMD EPYC).", "The learned potential PET-OMat, relaxations of the shaken end members, with the choice of their supercell (64 atoms): 22 s on 4 vCPUs (AMD EPYC).", "icet and the learned potential PET-OMat, search for a special quasirandom structure, and its relaxation to start DFT from (64 atoms): 26 s on 4 vCPUs (AMD EPYC).", "r²SCAN relaxation, with its SCF unconverged (64 atoms, 4×4×4 k-mesh, spin-polarised): 5.5 h on 16 vCPUs (AMD EPYC).", "r²SCAN relaxation, out of memory (64 atoms, 4×4×4 k-mesh, spin-polarised): 8 s on 32 vCPUs (AMD EPYC).", "r²SCAN relaxation, unfinished (64 atoms, 4×4×4 k-mesh, spin-polarised): 7.8 h on 16 vCPUs (AMD EPYC).", "Together these used 214 vCPU-hours."]}}